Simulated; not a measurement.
{"formula": "CaCuSF", "space_group": "P4/nmm", "property": "Seebeck coefficient against doping and temperature", "of": {"carriers": "holes"}, "method": {"name": "Boltzmann equation at a constant relaxation time, on HSE06's bands with spin–orbit coupling, as our own script fitted them to its levels and r²SCAN's", "program": "The DFT code and BoltzTraP2 26.3.1", "known_error": "In our only tests with gaps over 1 eV in r²SCAN, on three oxides and TiCoSb, whose gaps reach 2.2 eV, it fell short of all 14 measured coefficients, typically by a third. Our checks add no k-points between the lines that a note describes, so a value can occasionally be off by several times what they show, above all where many bands cross near an edge, as in a supercell."}, "notes": ["Each mass is that of one parabolic band with as many holes and the same conductivity or Seebeck coefficient.", "While one sign of carrier conducts, the coefficient depends on how the relaxation time changes with energy, and not on its length. The second set of values has scattering in proportion to the density of states, which in doped crystals missed measurements by more, nearly always falling short, and sometimes had the wrong sign.", "The highest power factor is sought among the dopings of 10¹⁷ to 10²¹ per cm³ that give the coefficient the carriers' own sign, and leave the Fermi level within 0.5 eV of the gap.", "Doping only moves the Fermi level in the static crystal's bands, which is crude at 10²¹ per cm³. Phonon drag and polarons are left out, and whether the crystal can be so doped or so heated isn't calculated.", "The remaining notes are on the crystal's structure and ground state.", "r²SCAN puts Cu's and Ag's filled d levels too high, so such a compound's gap is typically 0.6 to 1.1 eV too narrow, and can close."], "caution": "Some of these results are doubtful; see the notes after them.", "values": {"net_doping_per_cm3": [1e+18, 1e+19, 1e+20, 1e+21], "seebeck_coefficient_microvolt_per_K": {"300 K": [669, 470, 273, 83], "600 K": [727, 528, 330, 133], "900 K": [760, 561, 363, 165]}, "seebeck_coefficient_with_scattering_by_density_of_states_microvolt_per_K": {"300 K": [646, 448, 255, 77], "600 K": [713, 515, 317, 121], "900 K": [745, 546, 348, 150]}, "seebeck_coefficient_by_axis_microvolt_per_K": {"a": {"300 K": [669, 471, 273, 83], "600 K": [727, 528, 330, 133], "900 K": [759, 561, 362, 165]}, "c": {"300 K": [null, null, null, null], "600 K": [null, null, null, null], "900 K": [null, null, null, null]}}, "conductivity_over_relaxation_time_1e18_per_ohm_m_s": {"300 K": [0.021, 0.21, 2.1, 21], "600 K": [0.02, 0.2, 2.0, 19], "900 K": [0.019, 0.19, 1.9, 18]}, "conductivity_over_relaxation_time_by_axis_1e18_per_ohm_m_s": {"a": {"300 K": [0.032, 0.32, 3.2, 31], "600 K": [0.03, 0.3, 3.0, 29], "900 K": [0.028, 0.28, 2.8, 27]}, "c": {"300 K": [null, null, null, null], "600 K": [null, null, null, null], "900 K": [null, null, null, null]}}, "fermi_level_below_the_valence_band_top_eV": {"300 K": [-0.14, -0.08, -0.01, 0.09], "600 K": [-0.32, -0.2, -0.08, 0.08], "900 K": [-0.52, -0.35, -0.16, 0.05]}, "conductivity_mass_in_electron_masses": {"300 K": [1.3, 1.3, 1.3, 1.4], "600 K": [1.4, 1.4, 1.4, 1.5], "900 K": [1.5, 1.5, 1.5, 1.6]}, "seebeck_mass_in_electron_masses": {"300 K": [3.9, 3.9, 3.8, 2.9], "600 K": [3.0, 3.0, 3.0, 2.6], "900 K": [2.6, 2.6, 2.6, 2.3]}, "highest_power_factor_over_relaxation_time_1e10_W_per_m_K2_s": {"300 K": 21, "600 K": 37, "900 K": 49}, "doping_at_that_power_factor_per_cm3": {"300 K": 4e+20, "600 K": 6e+20, "900 K": 9e+20}, "seebeck_coefficient_at_that_power_factor_microvolt_per_K": {"300 K": 166, "600 K": 175, "900 K": 178}, "gap_of_these_bands_eV": 2.88}, "structure": {"origin_choice": 2, "cell": {"a": 3.784, "c": 8.382}, "sites": [["Ca", "2c", 0.25, 0.25, 0.3402], ["Cu", "2a", 0.75, 0.25, 0], ["S", "2c", 0.25, 0.25, 0.8247], ["F", "2b", 0.75, 0.25, 0.5]], "relaxed_in": "r²SCAN", "starting_structure": "a calculated one, made by putting other elements into a structure from the Materials Project or the Crystallography Open Database and relaxing it with the learned potential PET-OMat"}, "ground_state": {"method": "r²SCAN", "program": "dft", "energy_above_hull_meV_per_atom": 3, "magnetic_order": "none"}, "notes_on_the_results": {"notes": ["The bands are r²SCAN's, corrected by a fit to HSE06's own levels at 55 k-points. Near the edges the fit misses a point that is left out of it by about 4 meV, on average.", "The bands have a gap of 2.88 eV, against a gap of 2.07 eV in r²SCAN with spin–orbit coupling.", "Within 0.3 eV of their top, the valence bands have maxima at Γ (one valley, shared by 2 bands).", "The sums count the calculated bands' states within 1.2 eV of the band edges, with BoltzTraP2's limit on the Fermi function's argument (fd._FD_XMAX) set to 60. For the second set, our script finds the mean squared velocity at each energy in bins of 0.005 meV, on up to eight randomly shifted k-meshes.", "BoltzTraP2 interpolated the bands from 349 k-points that symmetry leaves distinct, and misses further points near the edges by about 1 meV. The crystal's lattice planes lie up to 8.4 Å apart, so each k-point near a band edge was put on a line of 12 across the zone, at right angles to those planes. As a check, the sums were repeated with lines of half as many, and with a Fourier series that is smoother from one line to the next, each time with other random shifts. That changes the given tables of Seebeck coefficients and conductivities by 2% or less, with a coefficient's size taken as at least 86 μV/K and at most 500. The values along an axis are null wherever it conducts under 2% as well as the best, since the fit's errors of a few meV can exceed the bands' own dispersion along it.", "The values without an axis are for grains of all orientations side by side. It can conduct under 5% as well along c as it does at best, so the coefficient there is of little use."]}, "run_times": {"this_property": ["r²SCAN+SOC single point with band energies, 4 runs (8 atoms, 72 k-points): from 9 s (bands at 40 k-points) to 16 s (bands at 56 k-points) on 16 vCPUs (AMD EPYC), summing to 46 s.", "r²SCAN+SOC single point with band energies, 2 runs (8 atoms, 72 k-points): 29 s (bands at 9 k-points) and 32 s (bands at 10 k-points) on 4 vCPUs (Intel Xeon).", "Gaussian-process model of a hybrid's correction to the bands, 3 runs: 1 to 2 s each on 4 vCPUs, summing to 4 s.", "HSE06+SOC single point with band energies, 2 runs (8 atoms, 36 k-points, light settings): 28 s (bands at 20 k-points) and 39 s (bands at 25 k-points) on 16 vCPUs (AMD EPYC).", "r²SCAN+SOC single point with band energies (8 atoms, 72 k-points, bands at 160 k-points): 20 s on 16 vCPUs (Intel Xeon).", "BoltzTraP2, band interpolation and Boltzmann transport, 3 runs (8 atoms, 7 bands): from 18 s (349 irreducible k-points) to 24 s (277 irreducible k-points) on 4 vCPUs (AMD EPYC), summing to 64 s.", "BoltzTraP2, band interpolation and search for valleys (8 atoms, 7 bands, 195 irreducible k-points): 4 s on 4 vCPUs (AMD EPYC).", "Together these used 44 vCPU-minutes."]}}